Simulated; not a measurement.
{"formula": "Ti5V(PO4)6", "space_group": "P1", "property": "altermagnetism and spin splitting", "method": {"name": "r²SCAN+U (U = 1.4 eV on Ti and 1 eV on V)", "program": "dft", "known_error": "Its classing of a given order agreed with a second analysis for all 137 antiferromagnets in our tests, so it is as sure as the calculated order and structure."}, "notes": ["These values belong to the calculated collinear order, which may well not be the real one, and another order would have others.", "In the calculated order, spins are opposed in all of the Ti1–Ti2 pairs at 2.87 Å and in none of the Ti4–Ti5 pairs at 2.87 Å. An element's sites are numbered as they come in the structure. The real crystal's pattern can be another.", "The remaining notes are on the crystal's structure and ground state.", "In our tests on oxides, the gap in r²SCAN with a U missed measured ones by 0.5 eV on average, and was about as often too wide as too narrow.", "r²SCAN+U can choose the wrong magnetic order, or give one to a crystal that really has none.", "With a U, an order of the d orbitals can distort a crystal far more than it really does."], "caution": "The crystal's structure or ground state is in some doubt; see the notes after the results.", "structure": {"cell": {"a": 8.364, "b": 8.408, "c": 8.456, "alpha": 61.93, "beta": 62.29, "gamma": 62.3}, "sites": [["Ti", "1a", 0, 0, 0], ["Ti", "1a", 0.1412, 0.1419, 0.1413], ["Ti", "1a", 0.3562, 0.3578, 0.3539], ["Ti", "1a", 0.4977, 0.4999, 0.4968], ["Ti", "1a", 0.6401, 0.6393, 0.6393], ["V", "1a", 0.8548, 0.8587, 0.8562], ["P", "1a", 0.0398, 0.748, 0.4559], ["P", "1a", 0.2455, 0.5468, 0.9532], ["P", "1a", 0.4558, 0.0401, 0.7458], ["P", "1a", 0.5462, 0.9564, 0.2457], ["P", "1a", 0.7476, 0.457, 0.0392], ["P", "1a", 0.9547, 0.2456, 0.5439], ["O", "1a", 0.0511, 0.9051, 0.2573], ["O", "1a", 0.0914, 0.747, 0.9391], ["O", "1a", 0.1087, 0.3189, 0.5039], ["O", "1a", 0.1722, 0.3938, 0.9922], ["O", "1a", 0.2415, 0.5964, 0.4353], ["O", "1a", 0.255, 0.0513, 0.9006], ["O", "1a", 0.3171, 0.5043, 0.1081], ["O", "1a", 0.395, 0.9953, 0.1704], ["O", "1a", 0.3994, 0.5634, 0.7562], ["O", "1a", 0.4383, 0.24, 0.594], ["O", "1a", 0.4973, 0.8875, 0.6727], ["O", "1a", 0.5021, 0.1098, 0.3191], ["O", "1a", 0.5619, 0.7567, 0.3986], ["O", "1a", 0.5947, 0.4383, 0.2368], ["O", "1a", 0.6081, 0.9997, 0.8206], ["O", "1a", 0.6754, 0.497, 0.8857], ["O", "1a", 0.7477, 0.9454, 0.0932], ["O", "1a", 0.7543, 0.3984, 0.5613], ["O", "1a", 0.8175, 0.6124, 0.0005], ["O", "1a", 0.8883, 0.6724, 0.4932], ["O", "1a", 0.9026, 0.2571, 0.0541], ["O", "1a", 0.9426, 0.0896, 0.7427], ["O", "1a", 0.995, 0.1744, 0.3911], ["O", "1a", 0.9982, 0.8166, 0.6099]], "relaxed_in": "r²SCAN+U (U = 1.4 eV on Ti and 1 eV on V)", "starting_structure": "a calculated one from the Alexandria database"}, "values": {"is_altermagnet": false, "largest_spin_moment_within_a_sphere_μB": 1.5}, "ground_state": {"method": "r²SCAN+U", "program": "dft", "energy_above_hull_meV_per_atom": 51, "magnetic_order": "antiferromagnetic", "kind_of_order_is_decided_in_this_method": false}, "notes_on_the_results": {"notes": ["It isn't an altermagnet, since a translation takes one spin's atoms to the other's, which makes the two spins' bands the same at every k-point. None of the orders that were searched is one.", "The remaining notes are on the crystal's structure and ground state.", "The crystal's structure is within 0.1 Å of space group R3.", "The crystal's relaxation began in space group R3 with 36 atoms in the primitive cell, and didn't keep that symmetry.", "The magnetic order is undecided, since the lowest states are too close to rank with confidence.", "Against the structure on which the magnetic orders were first compared, the lowest one's relaxation strains the crystal by up to 1.8% and shifts atoms by up to 0.14 Å."]}}